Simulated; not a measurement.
{"formula": "C16H16CuN4O8", "space_group": "P-1", "property": "effective masses", "method": {"name": "r²SCAN+rVV10 without spin–orbit coupling or phonons, as the bare bands' conductivity masses, averaged over each edge's carriers at 300 K", "program": "The DFT code and BoltzTraP2 26.3.1"}, "notes": ["A carrier's mass is the harmonic mean over directions.", "The distance to the next band is the least at one k-point, among the states within 0.1 eV of the edge.", "A density-of-states mass is that of one band with both spins which would hold as many carriers.", "The moments are held in their order, which a real crystal may have lost at 300 K. Another order, even of nearly the same energy, can halve or double a heavy mass.", "Values are capped at 50 mₑ. A heavier mass is only rough, and the interpolation's noise can make it far too light.", "Coordinates of k are in the reciprocal axes of the conventional cell.", "The remaining notes are on the crystal's structure and ground state.", "r²SCAN binds monovalent Cu in oxides too weakly against divalent Cu and the metal, by about 0.1 eV for each Cu atom in our test against measurement. So it makes Cu₂O unstable against CuO and Cu, though the real one is stable.", "Without a U, the gap in r²SCAN+rVV10 of a compound with moments on an open d shell can be several times too narrow.", "r²SCAN+rVV10 can choose the wrong magnetic order, or give one to a crystal that really has none."], "caution": "Some of these results are doubtful; see the notes after them.", "values": {"electron_mass_mₑ": "over 50", "electron_masses_by_direction_mₑ": {"along c": 22, "at 12° from the normal to the ac plane": "over 50", "at 12° from a": "over 50"}, "electron_density_of_states_mass_mₑ": 11, "effective_density_of_conduction_states_at_300_K_per_cm3": 9.4e+20, "conduction_bottom_at": "zone-boundary point k = (0, 0.5, −0.5)", "distance_to_the_next_conduction_band_of_its_spin_eV": 0.36, "distance_to_the_conduction_bottom_of_the_other_spin_eV": 0.38, "hole_mass_mₑ": 8.7, "hole_masses_by_direction_mₑ": {"at 4° from c": 4.4, "at 4° from the normal to the ac plane": 9.7, "at 4° from a": "over 50"}, "hole_density_of_states_mass_mₑ": 8.2, "effective_density_of_valence_states_at_300_K_per_cm3": 5.9e+20, "valence_top_at": "zone-boundary point k = (0.5, −0.5, 0.5)", "distance_to_the_next_valence_band_of_its_spin_eV": 0.32, "distance_to_the_valence_top_of_the_other_spin_eV": 0.0}, "structure": {"cell": {"a": 6.96, "b": 7.641, "c": 8.053, "alpha": 108.88, "beta": 90.78, "gamma": 93.39}, "sites": [["N", "2i", 0.0534, 0.1751, 0.8724], ["N", "2i", 0.3349, 0.46, 0.246], ["H", "2i", -0.0027, 0.2673, 0.4963], ["H", "2i", 0.0996, 0.9656, 0.3558], ["H", "2i", 0.2118, 0.5469, 0.6658], ["H", "2i", 0.3159, 0.5813, 0.9693], ["H", "2i", 0.3699, 0.8389, 0.8163], ["H", "2i", 0.3758, 0.4534, 0.3648], ["H", "2i", 0.385, 0.879, 0.023], ["H", "2i", 0.3776, 0.5793, 0.2187], ["Cu", "1a", 0, 0, 0], ["C", "2i", 0.0059, 0.8436, 0.2906], ["C", "2i", 0.0482, 0.287, 0.6293], ["C", "2i", 0.1672, 0.3243, 0.9639], ["C", "2i", 0.1663, 0.4412, 0.7228], ["C", "2i", 0.2186, 0.3249, 0.1439], ["C", "2i", 0.2265, 0.4605, 0.8934], ["C", "2i", 0.47, 0.8874, 0.544], ["C", "2i", 0.4786, 0.9131, 0.3707], ["O", "2i", 0.1477, 0.1949, 0.193], ["O", "2i", 0.3025, 0.8856, 0.9267], ["O", "2i", 0.433, 0.7515, 0.5952], ["O", "2i", 0.4496, 0.8069, 0.2162]], "relaxed_in": "r²SCAN+rVV10", "starting_structure": "a measured one from the Crystallography Open Database"}, "ground_state": {"method": "r²SCAN+rVV10", "program": "dft", "energy_above_hull_meV_per_atom": 219, "magnetic_order": "ferromagnetic", "kind_of_order_is_decided_in_this_method": false}, "notes_on_the_results": {"notes": ["The conduction band comes within 0.02 eV of its bottom at the zone-boundary point k = (0.5, −0.5, 0.5) too.", "Electrons, whose edge lies at the zone-boundary point k = (0, 0.5, −0.5): 22.1 mₑ along c, 210 at 12° from the normal to the ac plane and 1500 at 12° from a, with a harmonic mean of 59. Their band comes within 0.02 eV of that edge at the zone-boundary point k = (0.5, −0.5, 0.5), where the gap counts as direct. Their density-of-states mass, that of one band with both spins which would hold as many carriers as all their valleys do, is 11.2 mₑ. At the edge's own wavevector, the next band of its spin lies 0.78 eV higher. Among the states within 0.1 eV of the edge, that vertical distance falls to about 0.36 eV. The other spin's edge lies about 0.38 eV higher.", "Holes, whose edge lies at the zone-boundary point k = (0.5, −0.5, 0.5): 4.43 mₑ at 4° from c, 9.67 at 4° from the normal to the ac plane and 67 at 4° from a, with a harmonic mean of 8.72. Their density-of-states mass, that of one band with both spins which would hold as many carriers as all their valleys do, is 8.18 mₑ. At the edge's own wavevector, the next band of its spin lies 0.42 eV lower. Among the states within 0.1 eV of the edge, that vertical distance falls to about 0.32 eV. The other spin's edge lies at about the same level.", "HSE06 puts the conduction bottom at zone-boundary point k = (0.5, 0, 0), so the electrons' masses may differ from these.", "HSE06 puts the valence top at zone-boundary point k = (0.5, 0, −0.5), so the holes' masses may differ from these.", "The gap of these bands, 0.91 eV, is well under HSE06's, 2.43, but HSE06 can overstate the gaps of such compounds, so either may be the nearer.", "The remaining notes are on the crystal's structure and ground state.", "The magnetic order is undecided, since the lowest states are too close to rank with confidence."], "on_the_method": {"known_error": "We have no test on magnets or on crystals of molecules or on bands as narrow as its electrons' and holes', whose masses depend strongly on the functional, and whose real carriers often hop as small polarons."}}, "run_times": {"this_property": ["r²SCAN+rVV10 single point with band energies, 5 runs (45 atoms, 120 k-points, spin-polarised): from 50 s (bands at 1 k-point) to 2.8 min (bands at 320 k-points) on 16 vCPUs, summing to 7.1 min.", "BoltzTraP2, band interpolation and Boltzmann transport (45 atoms, 7 bands, 335 irreducible k-points): 4 s on 4 vCPUs (AMD EPYC).", "Together these used 1.9 vCPU-hours."]}}